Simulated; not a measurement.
{"formula": "Y2MgPdO6", "space_group": "P2_1/c", "property": "spin–orbit splittings at the band edges", "method": {"name": "r²SCAN with spin–orbit coupling", "program": "dft", "known_error": "In our tests on 11 semiconductors with no atom heavier than tellurium, r²SCAN's split-off energies were typically 5% under the measured ones (in Carrier and Wei, arXiv:cond-mat/0403409), while its gaps are usually too narrow, and its spin splittings have had only one test against measurement (Sakano et al., arXiv:1205.3005)."}, "notes": ["The bands, and so the gap, were made self-consistent with spin–orbit coupling, with no atom moved.", "The crystal has an inversion, which with time reversal keeps every level twofold, so no band's spins are split.", "Coordinates of k are in the reciprocal axes of the conventional cell.", "The remaining notes are on the crystal's structure and ground state.", "In our tests on compounds of Rh, Ir, Pd, Pt or Au with oxygen or a halogen, the gap in r²SCAN was typically 30 to 50% narrower than HSE06's, which may itself be too wide."], "values": {"r²SCAN_gap_without_the_coupling_eV": 2.14, "r²SCAN_gap_with_the_coupling_eV": 2.11, "valence_top_at": "zone-boundary point k = (0.5, 0.5, −0.5)", "conduction_bottom_at": "zone-boundary point k = (0.5, 0.5, −0.5)", "valence_spin_splitting_meV": 0, "valence_spin_splitting_coefficient_α_eV_Å": 0, "conduction_spin_splitting_meV": 0, "conduction_spin_splitting_coefficient_α_eV_Å": 0}, "structure": {"cell": {"a": 5.297, "b": 5.638, "c": 9.262, "beta": 124.62}, "sites": [["Y", "4e", 0.2697, 0.0723, 0.7491], ["Mg", "2a", 0, 0, 0], ["Pd", "2d", 0.5, 0, 0.5], ["O", "4e", 0.1364, 0.044, 0.2532], ["O", "4e", 0.2502, 0.6927, 0.0576], ["O", "4e", 0.3743, 0.1991, 0.06]], "relaxed_in": "r²SCAN", "starting_structure": "a calculated one from the Alexandria database"}, "ground_state": {"method": "r²SCAN", "program": "dft", "energy_above_hull_meV_per_atom": 10, "magnetic_order": "none"}, "notes_on_the_results": {"notes": ["Without the coupling, neither edge is a threefold level that lies clear of the other bands, so no split-off energy is given."]}, "run_times": {"this_property": ["r²SCAN+SOC single point with band energies (20 atoms, 48 k-points, with a search for the band edges over many further k-points): 24 s on 16 vCPUs (AMD EPYC)."]}}